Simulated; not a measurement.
{"formula": "Ce2ONSe", "space_group": "P3m1", "property": "electric field gradients and quadrupole couplings", "method": {"name": "r²SCAN", "program": "dft", "known_error": "In our tests on 74 crystals, none a known magnet or with a U, 83 quadrupole couplings lay typically 10% from the measured ones, but small ones can be far off, and in four salts with nearly degenerate d orbitals Fe's Mössbauer splittings were mostly 1.6 to 3 times too large."}, "notes": ["The gradients are for atoms at rest. Vzz is the tensor's principal value of largest size. A coupling is the size of eQVzz/h, for the isotope's tabulated quadrupole moment Q (Stone, IAEA, INDC(NDS)-0833, 2021). A site's number counts its element's sites in the structure's order.", "Spin–orbit coupling is left out, which can move the gradients at and beside Ce. In our tests it moved some heavy elements' by next to nothing, and Bi's in Bi₂Se₃ by over half.", "The gradients are those of the magnetic state, whose order, uneven filling of the orbitals or slight distortion can give a site a gradient or an asymmetry that the structure's symmetry forbids. Where it makes a site's atoms differ, the largest is given. An NQR line leaves out the hyperfine field of that order, which would split it.", "The remaining notes are on the crystal's structure and ground state.", "r²SCAN leaves the 4f electron of trivalent Ce at the Fermi level, which can make an insulator a metal. A partly filled 4f shell has several states in r²SCAN, and a calculation can end in one that is up to 0.1 eV per atom above the lowest.", "r²SCAN can give a metal moments that are too large, or that the real one lacks, and can choose the wrong order."], "caution": "Some of these results are doubtful; see the notes after them.", "structure": {"cell": {"a": 3.974, "c": 7.009}, "sites": [["Ce", "1a", 0, 0, 0], ["Ce", "1b", "1/3", "2/3", 0.4104], ["O", "1a", 0, 0, 0.335], ["N", "1b", "1/3", "2/3", 0.0858], ["Se", "1c", "2/3", "1/3", 0.7038]], "relaxed_in": "r²SCAN", "starting_structure": "a guess, made by putting other elements into another crystal's structure, and relaxing or resizing it with learned potentials"}, "values": {"sites": {"Ce1": {"Vzz_1e21_V_per_m2": null}, "Ce2": {"Vzz_1e21_V_per_m2": null}, "O": {"Vzz_1e21_V_per_m2": -0.64, "asymmetry": 0.0, "isotope": "17O", "quadrupole_coupling_size_MHz": 0.397, "highest_NQR_line_MHz": 0.119}, "N": {"Vzz_1e21_V_per_m2": -0.61, "asymmetry": 0.0, "Vzz_axis": "along c (towards a neighbouring Ce)", "isotope": "14N", "quadrupole_coupling_size_MHz": 0.304, "highest_NQR_line_MHz": 0.228}, "Se": {"Vzz_1e21_V_per_m2": 4.25, "asymmetry": 0.0}}}, "ground_state": {"method": "r²SCAN", "program": "dft", "energy_above_hull_meV_per_atom": 0, "magnetic_order": "ferromagnetic", "kind_of_order_is_decided_in_this_method": false}, "notes_on_the_results": {"notes": ["In 10²¹ V/m², Vzz comes out as +6.33 (asymmetry 0.00) at Ce1 and +2.3 (asymmetry 0.00) at Ce2. That isn't given as a value, since the f shell may be partly filled, and this calculation can't be relied on for which of its orbitals are filled.", "By Löwdin's projections, N's p orbital along the axis of Vzz holds 1.35 electrons, and the two across it 1.34 each on average. These counts move charge from anions to cations, so they compare only between sites with like neighbours, and to about 0.03 electron. In our tests an imbalance of under 0.2 electron followed the gradient poorly.", "At O and Se, a coarser mesh of k-points may change the gradient by up to a quarter, or by 0.04 × 10²¹ V/m² where it is small.", "The remaining notes are on the crystal's structure and ground state.", "The magnetic order is undecided, since the lowest states are too close to rank with confidence."]}, "run_times": {"this_property": ["r²SCAN single point with electric field gradients, 2 runs (5 atoms, spin-polarised): 1.9 min (2,304 k-points) and 4.3 min (4,356 k-points) on 16 vCPUs (Intel Xeon).", "r²SCAN single point (5 atoms, 1,176 k-points, spin-polarised): 5.9 min on 4 vCPUs (Intel Xeon).", "Together these used 2.0 vCPU-hours."]}}